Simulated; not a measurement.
{"formula": "Sr3Hg2Sb4", "space_group": "C2/m", "property": "relaxed structure and formation energy", "method": {"name": "r²SCAN+rVV10", "program": "our DFT code"}, "notes": ["A learned potential took the relaxation's first steps, and DFT finished it. No distortion of lower symmetry was looked for, except any that an order of spins or orbitals brings, so the crystal may be unstable against one.", "The values with spin–orbit coupling rest on a further run, with no atom moved. All the others leave it out. In our tests on six compounds, our DFT code and VASP differed by 0.01 eV per atom on average in the coupling's effect on the formation energy.", "The hull is built from a list of measured and predicted phases of these elements, in the same method. Most of those were relaxed by a learned potential and then loosely by DFT, which in a few left the potential's cell as it was.", "The states at the Fermi level are averaged over about 0.1 eV.", "A label such as Sr1 counts that element's sites, in the structure's order.", "Our list of phases has no other structure of this formula, so none was compared."], "values": {"formation_energy_eV_per_atom": -0.822, "energy_above_hull_meV_per_atom": 0, "cohesive_energy_eV_per_atom": 2.88, "band_gap_eV": 0.0, "states_at_fermi_level_per_eV_per_atom": 0.13, "unenhanced_sommerfeld_coefficient_mJ_per_K2_per_mol_of_atoms": 0.31, "density_g_per_cm3": 6.87, "volume_Å3_per_atom": 30.89, "magnetic_order": "none", "formation_energy_with_spin_orbit_eV_per_atom": -0.84, "band_gap_with_spin_orbit_eV": 0.0, "states_at_fermi_level_with_spin_orbit_per_eV_per_atom": 0.14, "dimensions_of_bonding": 3, "is_polar": false, "nearest_neighbours_Å": {"Sb–Sb": 2.81, "Hg–Sb": 2.89, "Sr–Sb": 3.29}, "neighbours": {"Sr1": "6 Sb (4 at 3.29 and 2 at 3.34 Å) and 4 Hg at 3.69 Å", "Sr2": "7 Sb at 3.39 to 3.70 Å and 3 Hg (2 at 3.53 and 1 at 3.55 Å) [1 more Sb at 4.13 Å]", "Hg": "4 Sb (2 at 2.89, 1 at 2.92 and 1 at 3.14 Å) and 5 Sr (2 at 3.53, 1 at 3.55 and 2 at 3.69 Å)", "Sb1": "3 Hg (2 at 2.89 and 1 at 3.14 Å) and 4 Sr (1 at 3.34, 2 at 3.39 and 1 at 3.50 Å) [1 more Sr at 4.13 Å]", "Sb2": "1 Sb at 2.81 Å, 1 Hg at 2.92 Å (Sb–Sb–Hg 105°) and 6 Sr (2 at 3.29, 2 at 3.43 and 2 at 3.70 Å)"}, "shortest_distances_of_other_pairs_Å": {"Hg–Hg": 3.84}, "lowest_mixture_of_other_formulas": [{"formula": "Sr2HgSb2", "space_group": "Pbcm", "share_of_atoms": 0.556, "formation_energy_eV_per_atom": -0.97, "structure_is_from": "Alexandria"}, {"formula": "SrSb2", "space_group": "P2_1/m", "share_of_atoms": 0.333, "formation_energy_eV_per_atom": -0.818, "structure_is_from": "the Materials Project"}, {"formula": "Hg", "share_of_atoms": 0.111}], "energy_above_that_mixture_meV_per_atom": -11}, "structure": {"cell": {"a": 17.213, "b": 4.791, "c": 7.3, "beta": 112.52}, "sites": [["Sr", "2a", 0, 0, 0], ["Sr", "4i", 0.1404, 0, 0.6144], ["Hg", "4i", 0.3395, 0, 0.0154], ["Sb", "4i", 0.2098, 0, 0.2219], ["Sb", "4i", 0.4898, 0, 0.6823]], "relaxed_in": "r²SCAN+rVV10", "before_relaxation": {"source": "a calculated one from the Open Quantum Materials Database", "space_group": "C2/m", "cell": {"a": 17.376, "b": 4.833, "c": 7.355, "beta": 112.61}, "sites": [["Sr", "2a", 0, 0, 0], ["Sr", "4i", 0.1392, 0, 0.6161], ["Hg", "4i", 0.3396, 0, 0.0132], ["Sb", "4i", 0.2103, 0, 0.2272], ["Sb", "4i", 0.4887, 0, 0.6829]]}}, "notes_on_the_results": {"notes": ["The formation energy is relative to fcc Sr (ferromagnetic in r²SCAN+rVV10, unlike the real metal; the moments lower that metal by about 8 meV per Sr atom), solid Hg and rhombohedral Sb.", "The relaxed crystal is itself among the listed phases, one from OQMD.", "No moments survive from a start with parallel spins.", "It has no gap, as the valence and conduction bands overlap, by at least 0.25 eV.", "With spin–orbit coupling it has no gap, as the valence and conduction bands overlap by at least 0.25 eV. Without it there is none, as they overlap by at least 0.25 eV. The two overlaps come from different k-points, so a change in them needn't all be the coupling's."], "on_the_method": {"known_error": "On compounds with a large volume per atom in our tests, it missed measured formation enthalpies by 0.06 eV per atom and volumes by 1.7% on average. Its competing phases and elements may have used any of our builds. Put on one zero, their energies agreed within 0.13 meV per atom in nine of ten, but about one magnetic run in fifty ended in another state."}}, "run_times": {"relaxation_and_ground_state": ["The learned potential PET-MAD, first guess at the structure, which DFT may not use (9 atoms): 18 s on 4 vCPUs (AMD EPYC).", "Our DFT code, r²SCAN+rVV10 single point, 2 runs (9 atoms): 16 s (36 k-points, spin-polarised) and 24 s (135 k-points, light settings) on 4 vCPUs (Intel Xeon).", "Our DFT code, r²SCAN+rVV10 single point, 2 runs (9 atoms): 12 s (135 k-points, spin-polarised, light settings) and 16 s (392 k-points) on 16 vCPUs (Intel Xeon).", "Our DFT code, r²SCAN+rVV10 relaxation, 2 runs (9 atoms): 6 s (64 k-points, 7 steps) and 17 s (135 k-points, 5 steps) on 16 vCPUs.", "Our DFT code, r²SCAN+rVV10 single point with band energies, 3 runs (9 atoms, 200 k-points): from 8 s (bands at 282 k-points) to 13 s (bands at 57 k-points) on 16 vCPUs, summing to 29 s.", "Our DFT code, r²SCAN+rVV10 single point with density of states (9 atoms, 72 k-points, 576-point k-mesh for the density of states): 13 s on 16 vCPUs (Intel Xeon).", "Our DFT code, r²SCAN+rVV10+SOC single point with density of states (9 atoms, 72 k-points, 576-point k-mesh for the density of states): 42 s on 16 vCPUs (Intel Xeon).", "Our DFT code, r²SCAN+rVV10+SOC single point with band energies (9 atoms, 72 k-points, bands at 14 k-points): 8 s on 16 vCPUs (AMD EPYC).", "Together these used 42 vCPU-minutes."]}}